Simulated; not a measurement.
{"fragment": "SiIN(CH3)2", "formula": "SiC2H6NI", "face": "hexagonal MoSi₂(10-11)", "about": "Part of a network of reactions for the thermal atomic layer deposition of MoSi2 on itself. The slab was cut from the crystal at rev-vdW-DF2's lattice (a = 4.612, c = 6.600 Å), and is 6.8 Å thick, with its lowest 45% of atoms held and Si outermost. In rev-vdW-DF2 it had the lowest surface energy, by only 0.7%, of 24 endings of 6 low-index faces that aren't polar, each in its smallest cell, at chemical potentials midway between those of the film's equilibria with its two neighbouring solids. In rev-vdW-DF2's tests of this slab with Cl, CO and an adatom, a finer k-mesh than the energies' moved an energy of adsorption by up to 0.02 eV (1.5%), a wider cell (where the site was the same) by 0.02 eV (1.3%), and more held layers by 0.03 eV (2.0%), where the percentages are of those energies' mean size. The solid MoSi2 of a cycle's reactions is the usual form, against which this one's static energy is +0.028 eV an atom in rev-vdW-DF2. The film is taken to be this form of the crystal, though it may grow in another, or be amorphous.", "method": "Plane-wave PAW DFT. rev-vdW-DF2 made the structures and vibrations, from starts that learned potentials proposed, and r²SCAN+rVV10, optB88-vdW and RPBE are single points on those structures. optB88-vdW is close kin to rev-vdW-DF2, so their agreement shows little, and RPBE has no dispersion, so it binds large fragments too weakly. A star marks what is adsorbed. Each fragment is alone in its cell on a clean face, where a film that grows is crowded and rough. Energies are electronic, with no zero-point energy unless they say so. The slab is Mo18Si42, with its lowest 27 atoms held, in a cell of 1.07 nm² by 25 Å, with a dipole correction. Its k-mesh is 2×2 shifted for structures and 3×3 for energies, which are extrapolated from a Gaussian smearing of 0.2 eV. Each energy had a search for lower electronic states. rev-vdW-DF2's also tested for a magnet, and the other methods have spin only where it found one. Free molecules and solids were relaxed in rev-vdW-DF2 too, in cells and meshes of their own, and each method has one cutoff for them and the slab. Atoms count as bonded within 1.22 times the sum of their covalent radii plus 0.1 Å, and hollows of different stacking aren't told apart. Wavenumbers are with the slab held still, so by the reduced mass the stretch of a bond to one of its atoms is too low, by up to about half where that atom is much the lighter.", "search": "The learned potential PET-MAD relaxed 112 starts, which were made by docking it at random sites. It then tried 96 changes to the lowest. Another learned potential relaxed 144 more starts. DFT relaxed 4 of the proposed structures.", "known_errors": ["Against 9 binding energies of H, O and small molecules on Ru, Rh and Ir, derived from measurements, the mean absolute error was 0.33 eV (29% of the mean size) in rev-vdW-DF2, 0.49 (43%) in r²SCAN+rVV10, 0.33 (29%) in optB88-vdW and 0.29 (25%) in RPBE. In rev-vdW-DF2, all of them were too strong. RPBE's error is mostly that of NH₃ and two alkanes, which it binds too weakly or not at all. In rev-vdW-DF2, 7 differences between them of over 0.2 eV (0.61 on average) were 25% off, and 100% had the right sign. So rev-vdW-DF2 missed our pass mark (0.2 eV and 25%, with differences under 50% off and 85% right in sign). Trends between faces are barely tested. No measured case had a halogen, a precursor or a large ligand, or was on Mo or a compound.", "A random 75 early fragments were searched again, about three times as hard and from another seed. In rev-vdW-DF2 that found a state over 0.1 eV lower (3% of a mean formation energy) in 6 of them, by at most 0.8 eV. The larger ones among them had had about 50 to 65 starts on PET-MAD, where later ones have 112."], "first_starts_that_became_something_else_on_PET-MAD": {"SiN(CH3)2* + I*": 12, "N(CH3)2* + SiI*": 2}, "formation_energy_eV": {"reaction": "2 CH4(g) + NH3(g) + SiH4(g) + HI(g) → SiIN(CH3)2* + 5 H2(g)", "rev-vdW-DF2": -0.97, "r²SCAN+rVV10": -0.79, "optB88-vdW": -0.88, "RPBE": 0.96, "range": "1.93 eV, 214% of their mean size (0.18 eV without RPBE)", "signs": "differ, but only by RPBE's"}, "in_rev-vdW-DF2": {"bonded": "N to 1 Si; Si to 2 Mo and 3 Si", "bonds_to_the_slab_Å": {"N5–Si(s)": [1.97], "Si10–Mo(s)": [2.58, 2.62], "Si10–Si(s)": [2.63, 2.67, 2.88]}, "own_bonds_Å": {"C1–N5": 1.49, "N5–C6": 1.49, "N5–Si10": 1.97, "Si10–I11": 2.56}, "bader_charge_e": -0.43, "bader_charges_e": {"C1": 0.27, "N5": -1.47, "C6": 0.26, "Si10": 0.76, "I11": -0.43}, "work_function_eV": {"clean": 5.07, "with_it": 4.43}, "d_band_centre_of_the_bonded_atoms_when_clean_eV": -0.19, "largest_move_of_a_slab_atom_Å": 0.22, "wavenumbers_cm-1": "28 53 91 131 138 196 212 217 268 322 331 339 365 470 505 857 983 1063 1083 1130 1181 1373 1401 1410 1417 1437 1439 2924 2934 2997 3003 3021 3026", "poses_and_their_eV_above_it_on_the_structures_mesh": [["N to 1 Si; Si to 2 Mo and 3 Si", 0.0], ["N to 1 Si; Si to 1 Mo and 2 Si", 0.09], ["Si to 1 Mo and 1 Si; I to 1 Si", 0.3], ["N to 1 Si; Si to 4 Si", 0.59]], "structure_Å": "C1 0.00 0.00 2.29; H2 0.20 0.64 3.17; H3 -0.20 -1.03 2.62; H4 -0.88 0.37 1.76; N5 1.19 0.00 1.41; C6 2.28 -0.66 2.19; H7 2.00 -1.70 2.40; H8 2.42 -0.12 3.13; H9 3.23 -0.65 1.63; Si10 1.88 1.64 0.56; I11 2.89 2.70 2.66; Si(s) 0.90 -0.63 -0.44; Mo(s) 3.04 0.75 -1.56; Mo(s) 1.66 3.57 -1.20; Si(s) 4.12 3.03 -0.59; Si(s) -0.62 2.21 -0.03"}, "run_times": ["a search for a fragment's poses with the learned potential PET-MAD (71 atoms): 697 s on 16 vCPUs (Intel Xeon).", "relaxations with a learned potential, and not DFT (71 atoms): 28 s on one shared H100.", "rev-vdW-DF2 relaxation of a slab, 5 runs (60 to 71 atoms): 35 to 296 s each on 16 vCPUs (AMD EPYC, Intel Xeon).", "rev-vdW-DF2 single point on a slab, with a search for lower electronic states, 4 runs (60 to 71 atoms): 21 to 277 s each on 16 vCPUs (AMD EPYC, Intel Xeon).", "r²SCAN+rVV10 single point on a slab, with a search for lower electronic states, 2 runs (60 to 71 atoms): 94 to 134 s each on 16 vCPUs (AMD EPYC, Intel Xeon).", "optB88-vdW single point on a slab, with a search for lower electronic states, 2 runs (60 to 71 atoms): 38 to 108 s each on 16 vCPUs (Intel Xeon).", "RPBE single point on a slab, with a search for lower electronic states, 2 runs (60 to 71 atoms): 31 to 33 s each on 16 vCPUs (Intel Xeon).", "rev-vdW-DF2 force constants of an adsorbate by finite differences in the DFT code, 2 runs (71 atoms): 307 to 826 s each on 16 vCPUs (AMD EPYC, Intel Xeon)."]}